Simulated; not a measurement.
{"formula": "TeO2", "space_group": "P-1", "property": "Bader charges", "method": {"name": "r²SCAN, with Bader's analysis of the density", "program": "our DFT code", "known_error": "In our tests on over 100 crystals, our DFT code's and VASP's mean charges of an element differed by 0.01 e in the median, and by about 0.3 e at most, in perchlorates, where our DFT code's match a calculation with all the electrons."}, "notes": ["Sites are numbered by element in the order of the structure's list, and are given only where an element's atoms differ by 0.05 e or more.", "A Bader charge is not an oxidation state: in a salt it's usually smaller, and in an alloy it also counts how the atoms share the space.", "Our own script averages the atoms' charges, and gives any maximum of the density on a bond between two like atoms of a non-metal or metalloid to those atoms.", "The values leave out spin–orbit coupling.", "The remaining notes are on the crystal's structure and ground state.", "The gap in r²SCAN is typically 20 to 30% too narrow, by our tests."], "caution": "The crystal's structure or ground state is in some doubt; see the notes after the results.", "values": {"mean_charges_e": {"Te": 2.44, "O": -1.22}, "charges_of_unlike_sites_e": {"Te1": 2.4, "Te2": 2.46, "Te3": 2.46}, "mean_basin_volumes_Å3": {"Te": 17.6, "O": 14.9}}, "structure": {"cell": {"a": 5.794, "b": 7.071, "c": 7.866, "alpha": 73.79, "beta": 93.96, "gamma": 69.18}, "sites": [["Te", "2i", 0.0424, 0.4615, 0.2504], ["Te", "2i", 0.2472, 0.8218, 0.9763], ["Te", "2i", 0.3876, 0.8699, 0.4121], ["O", "2i", -0.0259, 0.8538, 0.1124], ["O", "2i", 0.0949, 0.1718, 0.2648], ["O", "2i", 0.2548, 0.497, 0.0793], ["O", "2i", 0.282, 0.4056, 0.4534], ["O", "2i", 0.3924, 0.9833, 0.6323], ["O", "2i", 0.4647, 0.8177, 0.1709]], "relaxed_in": "r²SCAN", "starting_structure": "a calculated one from the Open Quantum Materials Database"}, "ground_state": {"method": "r²SCAN", "program": "our DFT code", "energy_above_hull_meV_per_atom": 27, "magnetic_order": "none"}, "notes_on_the_results": {"notes": ["The remaining notes are on the crystal's structure and ground state.", "The crystal's relaxation moved far from the starting structure.", "The crystal lies 27 meV per atom above another structure of this formula, a measured one (COD 1520934) in space group P2_12_12_1, whose strongest bonds, judged by their lengths, form a three-dimensional network.", "Another structure of this formula, a measured one (COD 1530871) in space group P4_32_12, whose strongest bonds, judged by their lengths, form a three-dimensional network, lies 26 meV per atom below the crystal."]}, "run_times": {"this_property": ["Our DFT code, r²SCAN single point with Bader charges (18 atoms, 140 k-points): 18 s on 16 vCPUs (AMD EPYC)."]}}